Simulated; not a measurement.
{"formula": "C13H9N3O5", "space_group": "P2_1", "property": "refractive index and optical absorption", "method": {"name": "r²SCAN+rVV10 by independent particles, moved to HSE06's gap, without excitons, local fields, phonons or spin–orbit coupling", "program": "dft", "known_error": "In our tests on three crystals of molecules or rare-gas atoms the refractive index was 6 to 9% too high, partly because their relaxed cells are denser than the measured ones."}, "notes": ["Local fields, which are strong in a molecule or a molecular ion, would lower the index most along its bonds, and can halve the birefringence, though they hardly changed a carbonate's.", "The onsets rest on HSE06's gap, which is too narrow in such crystals, and leave out excitons, which lower a real edge and so take back much of that error, or reverse it. In our two tests, that gap lay 0.3 and 0.4 eV above the measured edge of absorption.", "Coordinates of k are in the reciprocal axes of the conventional cell.", "The remaining notes are on the crystal's structure and ground state.", "In a crystal of molecules, the gap in r²SCAN+rVV10 was typically 35 to 45% narrower than by G₀W₀ in our tests."], "values": {"refractive_index_at_long_wavelengths": 1.91, "electronic_permittivity": 3.63, "refractive_index_at_589_nm": 2.01, "refractive_index_at_589_nm_by_polarisation": {"at 15° from a": 1.71, "along b": 2.13, "at 15° from c": 2.17}, "birefringence_at_long_wavelengths": 0.38, "birefringence_at_589_nm": 0.466, "abbe_number": 9.1, "onset_of_direct_absorption_at_1_per_μm_eV": 3.06, "onset_above_band_gap_eV": 0.09, "onset_of_direct_absorption_at_10_per_μm_eV": 3.22, "direct_absorption_at_589_nm_per_μm": 0, "efficiency_of_an_ideal_solar_cell_0.5_μm_thick_by_direct_absorption_percent": 3.7}, "structure": {"cell": {"a": 3.709, "b": 21.18, "c": 7.24, "beta": 89.81}, "sites": [["C", "2a", -0.0033, 0, 0.4594], ["C", "2a", 0.062, 0.9655, 0.7756], ["C", "2a", 0.112, 0.5203, 0.1631], ["C", "2a", 0.1157, 0.9557, 0.5866], ["C", "2a", 0.1784, 0.5534, 0.4753], ["C", "2a", 0.2075, 0.9229, 0.9222], ["C", "2a", 0.237, 0.5644, 0.2885], ["C", "2a", 0.228, 0.2163, 0.8261], ["C", "2a", 0.2862, 0.2752, 0.748], ["C", "2a", 0.3386, 0.2074, 0.007], ["C", "2a", 0.4429, 0.8153, 0.9779], ["C", "2a", 0.4476, 0.3252, 0.84], ["C", "2a", 0.4988, 0.7561, 0.8959], ["H", "2a", 0.041, 0.9932, 0.3129], ["H", "2a", 0.1482, 0.5276, 0.0164], ["H", "2a", 0.1013, 0.1794, 0.7461], ["H", "2a", 0.1998, 0.8483, 0.7433], ["H", "2a", 0.2618, 0.9149, 0.5363], ["H", "2a", 0.299, 0.1624, 0.075], ["H", "2a", 0.3774, 0.6064, 0.2436], ["H", "2a", 0.4104, 0.748, 0.7556], ["H", "2a", 0.4809, 0.3703, 0.7738], ["O", "2a", 0.0403, 0.747, 0.5087], ["O", "2a", 0.2008, 0.5957, 0.7691], ["O", "2a", 0.2652, 0.3338, 0.478], ["O", "2a", 0.261, 0.9431, 0.0785], ["O", "2a", 0.5164, 0.6408, 0.5545], ["N", "2a", 0.1637, 0.2858, 0.5602], ["N", "2a", 0.2819, 0.8623, 0.8704], ["N", "2a", 0.3072, 0.6001, 0.609]], "relaxed_in": "r²SCAN+rVV10", "starting_structure": "a measured one from the Crystallography Open Database"}, "ground_state": {"method": "r²SCAN+rVV10", "program": "dft", "energy_above_hull_meV_per_atom": 422, "magnetic_order": "none"}, "notes_on_the_results": {"notes": ["Every transition is moved up by 0.80 eV, which makes the least direct gap 3.06 eV, as in HSE06. The band gap in HSE06 is 2.96 eV, and without phonons nothing is absorbed between the two.", "The transition across r²SCAN+rVV10's least direct gap, at the zone-boundary point k = (0.5, 0, 0), is weak: its Kane energy 2|p|²/m is 0.17 eV, as a mean over polarisations. Several states lie at each end, and the Kane energy is summed over those at one end. The first transition at that point whose mean Kane energy is 1 eV or more lies 1.59 eV higher.", "Some polarisation reaches 1 per μm at 3.06 eV, and at 3.20 eV all of them do, a spread of 0.14 eV. The first polarisation lies along b and the last nearly perpendicular to the bc plane, 90° apart.", "Up to 10 eV, the mean ε₂, smoothed by 0.1 eV, has 8 peaks, of which the lowest in energy and the most prominent are 3.0 at 3.3 eV, 3.5 at 4.8 eV, 3.8 at 5.4 eV and 4.0 at 6.2 eV.", "Sunlight (AM1.5G) offers 2.1 mA/cm² above the band gap of 2.96 eV, of which a film 500 nm thick on a mirror, with no reflection at its front, absorbs 1.5 by direct transitions. With only the radiative loss of a perfect absorber with that gap, a film's efficiency would be 3.7%.", "The remaining notes are on the crystal's structure and ground state.", "Its volume ends 9% smaller than in the measured structure from which it began. The calculation leaves out thermal and zero-point expansion."]}, "run_times": {"this_property": ["HSE06 single point with band energies (60 atoms, 18 k-points, bands at 8 k-points): 87 s on 32 vCPUs (Intel Xeon).", "r²SCAN+rVV10 single point with independent-particle optics (60 atoms, 30 k-points, 247 bands, k·p interpolation between the k-points): 79 s on 16 vCPUs (Intel Xeon).", "r²SCAN+rVV10 single point with independent-particle optics (60 atoms, 30 k-points, 1 k-point for the optics, 77 empty bands): 72 s on 16 vCPUs (Intel Xeon).", "Together these used 87 vCPU-minutes."]}}